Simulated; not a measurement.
{"formula": "NaLaMgTeO6", "space_group": "P2_1/m", "property": "spin–orbit splittings at the band edges", "method": {"name": "r²SCAN with spin–orbit coupling", "program": "dft", "known_error": "In our tests on 11 semiconductors with no atom heavier than tellurium, r²SCAN's split-off energies were typically 5% under the measured ones (in Carrier and Wei, arXiv:cond-mat/0403409), while its gaps are usually too narrow, and its spin splittings have had only one test against measurement (Sakano et al., arXiv:1205.3005)."}, "notes": ["The bands, and so the gap, were made self-consistent with spin–orbit coupling, with no atom moved.", "The crystal has an inversion, which with time reversal keeps every level twofold, so no band's spins are split.", "Coordinates of k are in the reciprocal axes of the conventional cell.", "The remaining notes are on the crystal's structure and ground state.", "The gap in r²SCAN is typically 20 to 30% too narrow, by our tests."], "values": {"r²SCAN_gap_without_the_coupling_eV": 3.65, "r²SCAN_gap_with_the_coupling_eV": 3.66, "valence_top_at": "near k = (0.5, 0.38, 0)", "conduction_bottom_at": "Γ", "valence_spin_splitting_meV": 0, "valence_spin_splitting_coefficient_α_eV_Å": 0, "conduction_spin_splitting_meV": 0, "conduction_spin_splitting_coefficient_α_eV_Å": 0}, "structure": {"cell": {"a": 5.569, "b": 5.542, "c": 7.86, "beta": 90.29}, "sites": [["Na", "2e", 0.2364, 0.25, 0.4993], ["La", "2e", 0.2451, 0.25, 0.0012], ["Mg", "2e", 0.7484, 0.25, 0.2682], ["Te", "2e", 0.7445, 0.25, 0.7434], ["O", "2e", 0.6695, 0.25, 0.5132], ["O", "2e", 0.8069, 0.25, 0.9931], ["O", "4f", 0.0162, 0.5051, 0.2662], ["O", "4f", 0.4951, 0.509, 0.2008]], "relaxed_in": "r²SCAN", "starting_structure": "a calculated one from the Materials Project"}, "ground_state": {"method": "r²SCAN", "program": "dft", "energy_above_hull_meV_per_atom": 0, "magnetic_order": "none"}, "notes_on_the_results": {"notes": ["Without the coupling, neither edge is a threefold level that lies clear of the other bands, so no split-off energy is given."]}, "run_times": {"this_property": ["r²SCAN+SOC single point with band energies (20 atoms, 36 k-points, with a search for the band edges over many further k-points): 14 s on 16 vCPUs (AMD EPYC)."]}}